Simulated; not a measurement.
{"formula": "Rb2PbO3", "space_group": "Pnma", "property": "point defect", "of": {"defect": "Al on Pb's site"}, "method": {"name": "r²SCAN supercell at one k-point, searched from several starting structures in PBEsol, relaxed in VASP, given its energies by single points in our DFT code, corrected for its size, and set against HSE06's band edges", "program": "VASP 6.6.1 for the supercells' structures, with our DFT code for their energies, our DFT code for the band edges and the permittivity, and pydefect 0.10.1 for the correction", "known_error": "Twenty-four acceptors' levels were 0.26 eV from measured ones on average, and mostly too deep; formation energies were 0.5 eV off for Schottky and Frenkel pairs, nearly all in halides, and a like calculation of neutral oxygen vacancies was 0.8 eV off. All those tests but the oxygen vacancies' had VASP's energies for the supercells, and not our DFT code's. The cells weren't relaxed again in our DFT code, which would usually change the energies only slightly. A capture's relaxation and emission peak are more sensitive to that."}, "notes": ["Charges from +1 to −1 were calculated, in a supercell of 48 atoms whose images lie 9.6 Å apart. There, at one mean-value k-point, away from Γ, VASP relaxed twelve defect structures with PBEsol, and then, with r²SCAN, the best at each charge that the defect held. A relaxation stops, often at its first step in the second functional, once it is predicted to gain under 4 meV more in the first or 8 meV in the second, and that gain is counted. One that runs out of steps may have up to 50 meV left. The size correction (after Kumagai and Oba) uses a static permittivity of 7.5 to 12.8 by axis.", "O₂ is taken as no richer than at 1000 K and 1 bar, and all else is at 0 K.", "This Al has no valence electron left to give once the defect's charge is −1, so at +1 the further holes are on the host's atoms. Only the nearest neighbours are listed, so longer bonds may be left out. In such a compound of Pb, HSE06's gap may be too wide as well as too narrow, and the levels' depths err with it. The edges' error also passes into the formation energies of charged states, and of those with a shallow or localised carrier.", "The remaining notes are on the crystal's structure and ground state.", "The gap in r²SCAN is typically 20 to 30% too narrow, by our tests."], "caution": "Some of these results are doubtful; see the notes after them.", "values": {"host_band_gap_eV": 2.74, "stable_charges": [1, 0, -1], "transition_levels": [{"charges": "+1/0", "above_valence_band_eV": 1.46, "below_conduction_band_eV": 1.28}, {"charges": "0/-1", "above_valence_band_eV": 1.94, "below_conduction_band_eV": 0.8}], "formation_energy_with_fermi_level_at_valence_band_top_eV": {"+1": 0.52, "0": 1.97, "-1": 3.91}, "formation_energy_with_fermi_level_in_mid_gap_eV": 1.89, "growth_for_these_energies": {"favours_the_defect": "most", "chemical_potentials_from_elements_at_0_K_eV": {"Al": -7.43, "Pb": -1.77}, "in_equilibrium_with": ["O₂ gas at 1000 K and 1 bar", "solid Rb₄PbO₄ from the Materials Project", "solid RbAlO₂ from OQMD"]}, "unpaired_electrons": {"+1": 0, "0": 1, "-1": 0}, "capture_of_a_carrier": {"charge_before": -1, "captures": "hole", "zero_phonon_line_eV": 1.94, "relaxation_energy_eV": 0.84, "mean_phonon_energy_meV": 29, "huang_rhys_factor": 28.7, "classical_barrier_to_nonradiative_capture_eV": 0.35, "emission_peak_if_radiative_eV": 1.09, "emission_width_at_300_K_eV": 0.52}}, "structure": {"cell": {"a": 6.061, "b": 10.911, "c": 7.392}, "sites": [["Rb", "8d", 0.2346, 0.087, 0.1076], ["Pb", "4c", 0.2657, 0.25, 0.6571], ["O", "4c", 0.3376, 0.25, 0.3885], ["O", "8d", 0.0068, 0.1201, 0.7289]], "relaxed_in": "r²SCAN", "starting_structure": "a measured one from the Crystallography Open Database"}, "ground_state": {"method": "r²SCAN", "program": "our DFT code", "energy_above_hull_meV_per_atom": 0, "magnetic_order": "none"}, "notes_on_the_results": {"notes": ["Aligned by the mean electrostatic potential, HSE06's valence-band top lies 0.64 eV below r²SCAN's, and its conduction-band bottom 0.24 eV above r²SCAN's, whose gap is 1.85 eV with the supercell's settings. These values leave out spin–orbit coupling, which hardly changes the ground state's gap. Unless it is said below, a deep level stays put while those edges move, so its depth changes by that edge's shift.", "The formation energies and levels are from single points in our DFT code with r²SCAN, at the same k-point, on the structures that VASP relaxed: the perfect cell's and the defect's at charges of +1, 0 and −1. The elements' energies are our DFT code's too, as the chemical potentials are. The structures, the spins, the orbitals that decide which states count and the relaxation that follows a capture are VASP's. So are r²SCAN's own gap and band edges above, and the energy by which the perfect crystal traps a carrier, which therefore compares only roughly with the energies here.", "At a charge of −1, it has 5 O at 1.75 to 1.98 Å, where Pb had 5 O at 2.03 to 2.20 Å. At a charge of 0, with one unpaired electron and 69% of the atoms' spin on one O, it has 5 O at 1.80 to 1.96 Å, where Pb had 5 O at 2.03 to 2.20 Å. At a charge of +1, it has 5 O at 1.79 to 2.36 Å, where Pb had 5 O at 2.03 to 2.20 Å, and lies 0.4 Å off the site, and one O atom has moved 1.9 Å off its site, and two O have formed a bond of 1.49 Å.", "At a charge of −1 the defect can capture a hole from the valence-band top, which frees 1.94 eV. The atoms then move, by 5.7 amu^½ Å in mass-weighted distance, and give 0.84 eV to phonons, so the emission peaks at 1.09 eV. Of that relaxation, 0.35 eV is the correction for the cell's size, mostly for the ions' polarisation beyond it. The motion and its forces are only those within the cell. By the forces that set off that motion, the phonons' mean energy is 29 meV, and so the Huang–Rhys factor is 29. That makes the band 0.37 eV wide at half its height in the cold, and 0.52 eV at 300 K. The two states' parabolas cross 0.35 eV up, which is the classical barrier to capture without light. Any error in HSE06's gap passes into these energies. Stiff modes rule the phonons' mean energy, so the Huang–Rhys factor is a lower bound. The hole is taken from its band's edge, though by this method it first traps itself in this crystal, by 0.69 eV, which would lower the zero-phonon line by as much. In our tests in GaN, this method's emission peaks were 0.15 to 0.9 eV too low.", "At a charge of −1 at least one starting structure didn't settle, or rearranged the whole cell, and is left out."]}, "run_times": {"this_property": ["Our DFT code, r²SCAN single point (24 atoms, 24 k-points): 15 s on 4 vCPUs (Intel Xeon).", "Our DFT code, HSE06 single point with band energies (24 atoms, 24 k-points, bands at 1 k-point): 97 s on 16 vCPUs (AMD EPYC).", "Our DFT code, r²SCAN single point with band energies (24 atoms, 54 k-points, bands at 4 k-points): 31 s on 4 vCPUs (Intel Xeon).", "Our DFT code, r²SCAN DFPT Γ-point phonons, permittivity and Born charges with their ground state (24 atoms, 36 k-points, further k-points of its own for the field's response): 3.9 min on 16 vCPUs (Intel Xeon).", "pydefect, finite-size charge corrections, 12 runs: 2 to 5 s each on 4 vCPUs (Intel Xeon), summing to 37 s.", "Our DFT code, r²SCAN single point, 4 runs (48 atoms, 1 k-point): from 18 s to 35 s (spin-polarised) on 4 vCPUs (Intel Xeon), summing to 96 s.", "Its runs, timed or not, include those on the perfect crystal, and any on an element, but not those behind its hull of competing phases."]}}